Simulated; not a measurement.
{"formula": "Ba3P2Se8", "space_group": "P-3m1", "property": "Bader charges", "method": {"name": "r²SCAN+rVV10, with Bader's analysis of the density", "program": "our DFT code", "known_error": "In our tests on over 100 crystals, our DFT code's and VASP's mean charges of an element differed by 0.01 e in the median, and by about 0.3 e at most, in perchlorates, where our DFT code's match a calculation with all the electrons."}, "notes": ["Sites are numbered by element in the order of the structure's list, and are given only where an element's atoms differ by 0.05 e or more.", "A Bader charge is not an oxidation state: in a salt it's usually smaller, and in an alloy it also counts how the atoms share the space.", "Our own script averages the atoms' charges, and gives any maximum of the density on a bond between two like atoms of a non-metal or metalloid to those atoms."], "caution": "The crystal's structure or ground state is in some doubt; see the notes after the results.", "structure": {"cell": {"a": 6.94, "c": 9.024}, "sites": [["Ba", "1a", 0, 0, 0], ["Ba", "2d", "1/3", "2/3", 0.3751], ["P", "2d", "1/3", "2/3", 0.7847], ["Se", "2d", "1/3", "2/3", 0.0243], ["Se", "6i", 0.1648, 0.8352, 0.6893]], "relaxed_in": "r²SCAN+rVV10", "starting_structure": "a guess, made by putting other elements into another crystal's structure, and relaxing or resizing it with learned potentials"}, "values": {"mean_charges_e": {"Ba": 1.5, "P": 0.58, "Se": -0.71}, "charges_of_unlike_sites_e": {"Ba1": 1.55, "Ba2": 1.48}, "mean_basin_volumes_Å3": {"Ba": 27.8, "P": 14.1, "Se": 33.1}}, "ground_state": {"method": "r²SCAN+rVV10", "program": "our DFT code", "energy_above_hull_meV_per_atom": 29, "magnetic_order": "none"}, "notes_on_the_results": {"notes": ["The remaining notes are on the crystal's structure and ground state.", "Another structure of this formula, one from the Materials Project in space group P2_1/c, lies 22 meV per atom below the crystal.", "At its size, the gap in r²SCAN+rVV10 is typically 20 to 40% too narrow, by our tests, and can be under half the real one."]}, "run_times": {"this_property": ["Our DFT code, r²SCAN+rVV10 single point with Bader charges (13 atoms, 108 k-points): 24 s on 4 vCPUs (AMD EPYC)."]}}